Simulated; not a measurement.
{"title": "Electromigration: the electrons' wind on dissolved Cu as it jumps into a vacancy of Ir", "method": "Plane-wave PAW DFT, at 570 eV with a Fermi–Dirac smearing of 0.1 eV and no spin–orbit coupling, in a cell of 64 sites at the cold lattice. r²SCAN relaxed this named jump's ends, from shaken starts, and its path, by a nudged elastic band of five images, and searched its start and top for lower electronic states. Other routes through the crystal weren't searched here. On a spline through that band, and with no further relaxation, 9 images (half of them by symmetry) gave self-consistent Hamiltonians on 5×5×5 k-points, which the program projected on s, p and d orbitals on 2×2×2. The highest energy is that of a parabola through the top three. The wind is from our own script, and not from that program. It sets each Hamiltonian into the infinite crystal, solves for the scattered waves at the Fermi level (broadened by 0.06 eV) to all orders, fills them as a current would with one relaxation time for all, and sums their work on the atom and its yielding neighbours. Between images it interpolates the Hamiltonians by a cubic, and takes more points of that wherever the force peaks. PBEsol, RPBE and LAK take the same path, scaled to each one's own volume of the crystal, and start from the same spin state. This is a jump in the bulk, whereas atoms in a thin line mostly move along its boundaries and faces. LAK's energies aren't given.", "our tests": "From cells of 64 sites to ones of 108 or 125, r²SCAN's K changed by 1 to 11% for the own atoms of Al, Cu and Mo, by 9 µΩ·cm (over half of a value near zero) for Rh's, and by 40% for Ni in NiAl. From about 100 sites to twice as many, it changed by 7% for that jump and by 4% for one of Al in CuAl2. Twice as many images changed it by 2% or less for Mn in Cu and Nb in Al3Nb, by 3 and 12 µΩ·cm (17% and nearly all, of values near zero) for Ir in IrAl and Rh in RhSi, and by 6 to 48% for Co in Cu, Rh, Ir, W and Co2Si, whose electronic state seems to switch on the way. A band of 11 images changed it by at most 5% in five crooked jumps, and twice the broadening raised Mo's by 11%. On unrelaxed jumps in PBEsol, a rough second route through the program's own linear response gave the force at the top within about 15% in Cu and Al and 35% in Mo. The single relaxation time is untested, and matters most where electrons and holes nearly cancel.", "lab check": "This method missed its lab check. Against 14 firmly measured effective charges times resistivities, nearly all in noble or simple metals, the main method had the wrong sign in 1 (sodium, whose cold cell distorted), and erred by a factor of 1.7 on average, with a wrong sign counted as tenfold. Against 14 less certain ones it had the wrong sign in 4, and the factor was 3.3. In transition metals its sign was wrong in 3 of 4. Most measurements include the direct force, and laboratories differ severalfold. We found none for Ru, Mo, Rh, Ir, W or a compound.", "host": {"formula": "Ir", "structure": "fcc", "space group": "Fm-3m (225)", "a, b and c in r²SCAN, Å": [3.846, 3.846, 3.846]}, "jump": {"sites": "from the Ir site to another", "length, Å": 2.72, "in units of a, b and c": [0.0, 0.5, 0.5]}, "result": {"about": "K is the current's work over the whole jump, divided by the jump's length, the charge e and the current density. It's negative where the atom is pushed along the electrons' flow, towards the anode, and K over the metal's resistivity is the wind's part of this jump's effective charge Z*. The field's direct force isn't in it. An element's measured Z* combines all the jumps that carry it through the crystal, and a solute's also has the flow of vacancies around it.", "the wind's coefficient K, in µΩ·cm, for a current along the jump": {"r²SCAN": 4, "PBEsol": 4, "RPBE": 5, "LAK": 3}, "K with the Fermi level 0.05 eV lower and higher, in r²SCAN": [4, 4], "direction": "The direction is uncertain, as a value lies within 20 µΩ·cm of zero or changes sign with the Fermi level. K's real sign may be the opposite, since this method often had the wrong sign against the few, uncertain measurements in transition metals.", "the size of its mean force at 10 MA/cm², in r²SCAN, eV/µm": 0.004, "the highest energy over the start, with no current, eV": {"r²SCAN": 0.8, "PBEsol": 0.89, "RPBE": 0.77}, "rates": {"about": "The common logarithm of (kT/h) exp(−E/kT), per second, for this jump once the vacancy is there, with the highest energy as E. The prefactor is assumed, so it may be a power of ten or two off. In our tests, larger cells changed such barriers by up to 7%, or by up to about 2.5 powers of ten at 105 °C.", "105 °C": {"r²SCAN": 2.2, "PBEsol": 1.0, "RPBE": 2.6}, "400 °C": {"r²SCAN": 7.2, "PBEsol": 6.5, "RPBE": 7.4}}}, "along the path, in r²SCAN": {"the atom's progress along the jump at each image, Å": [0.08, 0.39, 0.71, 1.04, 1.36, 1.68, 2.01, 2.32, 2.64], "energy at each image, eV": [0.0, 0.15, 0.46, 0.71, 0.8, 0.71, 0.46, 0.15, 0.0], "K in each stretch between images, µΩ·cm": [-11, 15, 14, 0, 0, 14, 15, -11], "its nearest atoms in r²SCAN, Å": {"at the start": ["4 Ir at 2.70", "2 Ir at 2.71", "4 Ir at 2.76", "1 Ir at 2.80"], "at the top": ["4 Ir at 2.45"]}, "the whole defect's resistivity, µΩ·cm per at.%": {"by our script, with Ziman's formula, along the jump": {"at the start": 6.09, "at the middle image": 6.12}}}, "series": ["The electrons' wind on dissolved Cu in conductors for wiring", "The electrons' wind on atoms that jump 2.72 Å into a vacancy of Ir"], "structures, in r²SCAN": {"crystal": {"primitive vectors, Å": [[0.0, 1.9228, 1.9228], [1.9228, 0.0, 1.9228], [1.9228, 1.9228, 0.0]], "atoms, Å": ["Ir 0 0 0"], "supercell, in primitive vectors": [[4, 0, 0], [0, 4, 0], [0, 0, 4]]}, "the jump's two sites, Å": [[0.0, 0.0, 0.0], [0.0, 1.9228, 1.9228]], "the atom and its nearest at the start, from its first site": ["Cu 0 0.057 0.058", "Ir 1.941 1.933 0.005", "Ir 1.941 0.005 1.932", "Ir -1.941 0.005 1.932", "Ir -1.941 1.933 0.005", "Ir 0 1.929 -1.899", "Ir 0 -1.899 1.929", "Ir -1.92 -1.92 -0.001", "Ir -1.919 -0.001 -1.92", "Ir 1.92 -0.001 -1.92", "Ir 1.92 -1.92 -0.001", "Ir 0 -1.922 -1.921", "Ir 0 0.013 3.818", "Ir 0 3.819 0.013", "Ir -3.83 0 -0.001", "Ir 3.83 -0.001 0", "Ir 0 -3.828 -0.001", "Ir 0 -0.001 -3.828"], "the atom and its nearest at the top, from its first site": ["Cu 0 0.961 0.961", "Ir 2.015 1.95 -0.027", "Ir 2.015 -0.027 1.95", "Ir -2.015 -0.027 1.95", "Ir -2.015 1.95 -0.027", "Ir 0 1.914 -1.882", "Ir 0 0.008 3.805", "Ir 0 -1.883 1.915", "Ir 0 3.806 0.008", "Ir -1.905 -1.899 -0.001", "Ir -1.906 0 -1.899", "Ir 1.905 3.822 1.924", "Ir 1.906 1.923 3.822", "Ir -1.906 1.923 3.822", "Ir -1.905 3.822 1.923", "Ir 1.906 0 -1.899", "Ir 1.905 -1.899 0", "Ir 0 3.817 3.817", "Ir 0 -1.894 -1.894"]}, "run_times": ["r²SCAN relaxation of the perfect crystal (1 atoms): 4 s on 8 vCPUs (AMD EPYC).", "r²SCAN relaxations and nudged elastic band in the DFT code (63 atoms): 3,733 s on 16 vCPUs (AMD EPYC).", "r²SCAN single points along a jump, with their models in local orbitals, in the DFT code (63 atoms): 1,212 s on 16 vCPUs (Intel Xeon 6975P-C).", "PBEsol stresses of the perfect crystal, for its volume, in the DFT code (1 atoms): 7 s on 8 vCPUs (AMD EPYC).", "PBEsol single points along a jump, with their models in local orbitals, in the DFT code (63 atoms): 937 s on 16 vCPUs (Intel Xeon 6975P-C).", "RPBE stresses of the perfect crystal, for its volume, in the DFT code (1 atoms): 7 s on 8 vCPUs (AMD EPYC).", "RPBE single points along a jump, with their models in local orbitals, in the DFT code (63 atoms): 1,192 s on 16 vCPUs (Intel Xeon).", "LAK stresses of the perfect crystal, for its volume, in the DFT code (1 atoms): 8 s on 8 vCPUs (AMD EPYC).", "LAK single points along a jump, with their models in local orbitals, in the DFT code (63 atoms): 1,216 s on 16 vCPUs (Intel Xeon 6975P-C).", "r²SCAN residual resistivity in the DFT code (63 atoms): 217 s on 16 vCPUs (AMD EPYC)."]}